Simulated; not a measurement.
{"formula": "MnZrTe3", "space_group": "P2_1/m", "property": "band gap and magnetic moments under pressure", "method": {"name": "r²SCAN+rVV10, from cells of slightly less and more volume with the shape and atoms relaxed, at 0 K", "program": "dft", "known_error": "In our tests of r²SCAN on nine mostly stiff crystals without moments, the gap's dE/d ln V was on average 1.0 eV from the measured one and its dE/dP 7 meV per GPa, though a soft crystal's error per GPa can be many times that, and those tests say nothing of a magnet's slopes."}, "notes": ["The remaining notes are on the crystal's structure and ground state.", "The ground state's band edges weren't searched for again with spin–orbit coupling, so its gap with that may be too wide. The ground state's two gaps alone don't show whether spin–orbit coupling has inverted the bands.", "r²SCAN+rVV10 can choose the wrong magnetic order, or give one to a crystal that really has none."], "caution": "Some of these results are doubtful; see the notes after them.", "structure": {"cell": {"a": 8.147, "b": 4.012, "c": 8.221, "beta": 96.16}, "sites": [["Mn", "2e", 0.1325, 0.25, 0.1629], ["Zr", "2e", 0.6196, 0.25, 0.2661], ["Te", "2e", 0.1133, 0.25, 0.8137], ["Te", "2e", 0.3201, 0.25, 0.4683], ["Te", "2e", 0.6234, 0.25, 0.8926]], "relaxed_in": "r²SCAN+rVV10", "starting_structure": "a calculated one from the Alexandria database"}, "values": {"gap_slope_with_pressure_meV_per_GPa": -28.8, "gap_slope_with_log_volume_eV": 1.53, "least_direct_gap_slope_with_log_volume_eV": 0.53, "log_moment_slope_with_log_volume": 0.18, "hydrostatic_bulk_modulus_GPa": 53.1}, "ground_state": {"method": "r²SCAN+rVV10", "program": "dft", "energy_above_hull_meV_per_atom": 86, "band_gap_eV": 0.21, "band_gap_with_spin_orbit_eV": 0.09, "magnetic_order": "antiferromagnetic"}, "notes_on_the_results": {"notes": ["With 1% less and more volume (steps of 0.01 in ln V), and the shape and atoms relaxed, in the same magnetic order, the pressure changes by +0.52 and −0.54 GPa, which is a bulk modulus of 53.1 GPa. Each 1% of volume changes a by 0.33%, b by 0.31% and c by 0.28%, and the angles too.", "The r²SCAN+rVV10 gap changes by −14 meV when squeezed and by +16 meV when stretched, so dE/d ln V is 1.53 eV and dE/dP is −28.8 meV per GPa.", "The least direct gap changes by −4 meV when squeezed and by +6 meV when stretched, so its dE/d ln V is 0.53 eV and its dE/dP is −10.0 meV per GPa.", "The integral of the spin density's size, which is 0.97 μB per atom, changes by −0.18% when squeezed and by +0.18% when stretched, so d ln m/d ln V is 0.18.", "A slope of under 1 eV in the volume is within the method's error, so even its sign is unsure.", "Spin–orbit coupling more than halves the gap in r²SCAN+rVV10, so these values, which leave it out, may be far off.", "The remaining notes are on the crystal's structure and ground state.", "Calculated moments can open a gap as narrow as this crystal's in one that is really a metal, as r²SCAN's do in TaSe₂, though a real gap may also be wider."]}, "run_times": {"this_property": ["r²SCAN+rVV10 relaxation in a fixed cell, 9 runs (20 atoms, 84 k-points, spin-polarised): from 35 s (3 steps) to 64 s (5 steps) on 16 vCPUs (AMD EPYC), summing to 6.8 min.", "r²SCAN+rVV10 single point with band energies, 3 runs (20 atoms, 84 k-points, spin-polarised): from 56 s (bands at 94 k-points) to 83 s (bands at 97 k-points) on 16 vCPUs (AMD EPYC), summing to 3.6 min.", "Together these used 2.8 vCPU-hours."]}}